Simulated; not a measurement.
{"formula": "CsRbCu2ZrSe4", "space_group": "P2", "property": "effective masses", "method": {"name": "r²SCAN+rVV10 without spin–orbit coupling or phonons, as the bare bands' conductivity masses, averaged over each edge's carriers at 300 K", "program": "The DFT code and BoltzTraP2 26.3.1", "known_error": "In our tests against HSE06 with spin–orbit coupling, r²SCAN's mean masses were 8% off for the electrons of 12 semiconductors and 13% off for the holes of nine, which were mostly too light."}, "notes": ["A carrier's mass is the harmonic mean over directions.", "The distance to the next band is the least at one k-point, among the states within 0.1 eV of the edge.", "Coordinates of k are in the reciprocal axes of the conventional cell.", "The remaining notes are on the crystal's structure and ground state.", "r²SCAN+rVV10 puts Cu's and Ag's filled d levels too high, so such a compound's gap is typically 0.6 to 1.1 eV too narrow, and can close."], "structure": {"cell": {"a": 5.895, "b": 5.897, "c": 7.626, "beta": 112.33}, "sites": [["Cs", "1a", 0, 0, 0], ["Rb", "1c", 0.5, 0.4851, 0], ["Cu", "1b", 0, 0.7427, 0.5], ["Cu", "1d", 0.5, 0.2419, 0.5], ["Zr", "1d", 0.5, 0.7412, 0.5], ["Se", "2e", 0.1492, 0.4881, 0.3048], ["Se", "2e", 0.3427, 0.995, 0.6958]], "relaxed_in": "r²SCAN+rVV10", "starting_structure": "a calculated one from the Open Quantum Materials Database"}, "values": {"electron_mass_mₑ": 0.66, "electron_masses_by_direction_mₑ": {"along a": 0.46, "along b": 0.61, "normal to the ab plane": 1.4}, "electron_density_of_states_mass_mₑ": 0.71, "effective_density_of_conduction_states_at_300_K_per_cm3": 1.5e+19, "conduction_bottom_at": "zone-boundary point k = (0, 0, 0.5)", "distance_to_the_next_conduction_band_eV": 0.43, "hole_mass_mₑ": 2.4, "hole_masses_by_direction_mₑ": {"normal to the ab plane": 1.1, "along a": 4.1, "along b": 11}, "hole_density_of_states_mass_mₑ": 3.3, "effective_density_of_valence_states_at_300_K_per_cm3": 1.5e+20, "valence_top_at": "zone-boundary point k = (0, 0.5, 0)", "distance_to_the_next_valence_band_eV": 0.1}, "ground_state": {"method": "r²SCAN+rVV10", "program": "dft", "energy_above_hull_meV_per_atom": 21, "magnetic_order": "none"}, "run_times": {"this_property": ["r²SCAN+rVV10 single point with band energies, 5 runs (9 atoms, 36 k-points): from 19 s (bands at 70 k-points) to 49 s (bands at 320 k-points) on 16 vCPUs (Intel Xeon), summing to 2.8 min.", "r²SCAN+rVV10 single point with band energies (9 atoms, 36 k-points, bands at 40 k-points): 63 s on 4 vCPUs (Intel Xeon).", "BoltzTraP2, band interpolation and Boltzmann transport (9 atoms, 4 bands, 619 irreducible k-points): 32 s on 4 vCPUs (AMD EPYC).", "Together these used 51 vCPU-minutes."]}}